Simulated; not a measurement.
{"formula": "Ba2CaBiO6", "space_group": "Fm-3m", "property": "magnetic ground state among collinear orders", "method": {"name": "r²SCAN", "program": "dft", "known_error": "On oxides and halides that come out as metals without a U in our tests, it told rightly whether a magnet has a net moment or is an antiferromagnet in 25 of 44, and gave moments to 32 of 38 that have no magnetic order. Its competing phases and elements may have used any of our builds. Put on one zero, their energies agreed within 0.13 meV per atom in nine of ten, but about one magnetic run in fifty ended in another state."}, "notes": ["The moments are spins alone, and a site's is that within a sphere whose radius is about 0.4 of its atom's shortest bond.", "The values with spin–orbit coupling rest on a further run, with no atom moved and the spins started along c. All the others leave it out.", "r²SCAN can give a metal moments that are too large, or that the real one lacks, and can choose the wrong order."], "caution": "Some of these results are doubtful; see the notes after them.", "structure": {"cell": {"a": 8.654}, "sites": [["Ba", "8c", 0.25, 0.25, 0.25], ["Ca", "4a", 0, 0, 0], ["Bi", "4b", 0.5, 0.5, 0.5], ["O", "24e", 0.26, 0, 0]], "relaxed_in": "r²SCAN", "starting_structure": "a calculated one from the Open Quantum Materials Database"}, "values": {"magnetic_order": "ferromagnetic", "kind_of_order_is_decided_in_this_method": true, "net_moment_μB_per_formula_unit": 1.0, "magnetisation_T": 0.072, "site_moments_μB": {"O": 0.17}, "spin_polarisation_at_fermi_level_percent": -100, "whole_band_gap_of_the_insulating_spin_eV": 3.28, "with_spin_orbit": {"sizes_of_spin_moments_μB": {"O": 0.17}, "net_spin_moment_μB_per_formula_unit": 1.0}, "without_it_on_the_same_k_points": {"sizes_of_spin_moments_μB": {"O": 0.17}, "net_spin_moment_μB_per_formula_unit": 1.0}, "list_of_orders": [{"order": "parallel spins", "energy_meV_per_magnetic_atom": 0}, {"order": "no moments", "energy_meV_per_magnetic_atom": 10.2}]}, "ground_state": {"method": "r²SCAN", "program": "dft", "energy_above_hull_meV_per_atom": 78}, "notes_on_the_results": {"notes": ["By their coarse meshes of k-points, the list's energies can be several meV off.", "The polarisation is averaged over about 0.1 eV, and is negative since it favours the minority spin.", "This is the lowest state found from ten collinear starts. The list's distances and energies, per O, are from rougher runs with fewer k-points, on the structure relaxed from parallel spins. With the full k-points, and relaxed only where that promised a gain, the best other state lies 9.2 meV per O higher.", "It is a half-metal, with its gap in the majority spin. The crystal's carriers and moments are those of holes in its anions' p bands. A functional without exact exchange spreads such holes too far, and so can a hybrid on the same symmetric structure. A real crystal would probably trap them, on single anions or in bonds between two, and not be a magnetic metal."]}}